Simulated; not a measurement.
{"material": "GeH on MoSi₂N₄", "family": "stacked monolayers of unlike semiconductors", "design": {"first": "MoSi2N4", "second": "GeH"}, "what": "The band offsets of one monolayer on another. The barrier for an electron is the second sheet's conduction edge less the first's, and for a hole the first's valence edge less the second's. Where a sheet's two faces are of different elements, the one named last faces the other sheet. A polar sheet's free structure may be given either way up. No sheet's stability was tested. Structures are Cartesian, in Å.", "method": "Each free sheet is relaxed in r²SCAN+rVV10 within its structure type, after a rough relaxation in PBEsol. Its band edges against the vacuum are HSE06's, with r²SCAN's shift by spin–orbit coupling. A slightly strained common cell, relaxed in r²SCAN+rVV10, adds the dipole that joining makes. It stands for a twisted or incommensurate stack, on which the spacing and binding depend. The sheets' mixing of states and screening of each other are left out, as are excitons, and an alloy is one ordered cell. All is in VASP, without spin polarisation.", "check_against_measurements": {"summary": "No barrier for electrons was scored against a measurement in this family. Five between dichalcogenides of Mo, W or Pt were missed by 0.07 eV on average (Baranowski 2017, Li 2021, Catanzaro 2023, Zhao 2024, Zhang 2025). The one that was found for another sheet, from MoS₂ into BN, is converted from two measurements for holes that disagree (Xing 2020, Huberich 2026), and the calculation is 1.3 eV under their mean. The barrier for holes failed its check, mostly through doubtful measurements that it missed by up to 2.8 eV, as from WSe₂ into SnS₂ (Zribi 2019). It was 0.4 to 0.5 eV too small into BN from three dichalcogenides (Ulstrup 2019, Sushko 2020, Magorrian 2022), and 0.4 too large from MoSe₂ into PbI₂ (Xiao 2020). From WS₂ into GaS it is 0.97 eV, against 0.58 for stoichiometric GaS and 0.92 for a sulphur-poor film (Lu 2021). The least change below is a guess from those misses. No binding energy was checked.", "properties": {"barrier for electrons": {"bar": "unchecked", "least_change_taken_as_resolved": "0.6 eV"}}, "failed": {"barrier for holes": "an error in a change of 1.12 eV, against a bar of 0.35 and 1.07 for predicting no change, mostly through three doubtful measurements among nine"}}, "caution": "Some of these results are doubtful; see the notes after them.", "first": {"name": "MoSi2N4", "formula": "MoSi2N4", "structure_type": "seven planes, like MoSi₂N₄", "edges_against_the_facing_vacuum_eV": {"r2SCAN": {"valence": -5.444, "conduction": -3.516}, "HSE06": {"valence": -5.892, "conduction": -3.493}, "HSE06_with_spin_orbit_shift": {"valence": -5.893, "conduction": -3.497}}, "edges_in_this_cell's_zone": ["Γ", "K"], "gap_eV": 2.396, "least_direct_gap_eV": 2.538, "vacuum_rise_from_far_to_facing_side_eV": -0.0, "before_relaxing": {"symbols": ["N", "Si", "N", "Mo", "N", "Si", "N"], "cell": [[2.9484, 0.0, 0.0], [-1.4742, 2.553389, 0.0], [0.0, 0.0, 21.283563]], "positions": [[1.4742, 0.85113, 7.0], [0.0, 1.70226, 7.643982], [0.0, 1.70226, 9.463982], [0.0, 0.0, 10.641782], [0.0, 1.70226, 11.819581], [0.0, 1.70226, 13.639581], [1.4742, 0.85113, 14.283563]]}, "relaxed": {"symbols": ["N", "Si", "N", "Mo", "N", "Si", "N"], "cell": [[2.891217, 0.0, 0.0], [-1.445609, 2.503867, 0.0], [0.0, 0.0, 20.957404]], "positions": [[1.445609, 0.834622, 7.0], [0.0, 1.669245, 7.495911], [0.0, 1.669245, 9.231317], [0.0, -0.0, 10.478702], [0.0, 1.669245, 11.726088], [0.0, 1.669245, 13.461494], [1.445609, 0.834622, 13.957404]]}}, "second": {"name": "GeH", "formula": "GeH", "structure_type": "a honeycomb capped on both sides", "edges_against_the_facing_vacuum_eV": {"r2SCAN": {"valence": -5.007, "conduction": -3.434}, "HSE06": {"valence": -5.224, "conduction": -3.176}, "HSE06_with_spin_orbit_shift": {"valence": -5.13, "conduction": -3.178}}, "edges_in_this_cell's_zone": ["Γ", "Γ"], "gap_eV": 1.952, "least_direct_gap_eV": 1.952, "vacuum_rise_from_far_to_facing_side_eV": -0.0, "before_relaxing": {"symbols": ["H", "Ge", "Ge", "H"], "cell": [[4.008, 0.0, 0.0], [-2.004, 3.47103, 0.0], [0.0, 0.0, 17.656641]], "positions": [[0.0, 0.0, 7.0], [0.0, 0.0, 8.51], [-0.0, 2.31402, 9.146641], [-0.0, 2.31402, 10.656641]]}, "relaxed": {"symbols": ["H", "Ge", "Ge", "H"], "cell": [[3.999243, 0.0, 0.0], [-1.999622, 3.463446, 0.0], [0.0, 0.0, 17.814581]], "positions": [[0.0, 0.0, 7.0], [0.0, 0.0, 8.537005], [0.0, 2.308964, 9.277576], [0.0, 2.308964, 10.814581]]}}, "alignment": "type II, with electrons in MoSi₂N₄ and holes in GeH, 1.56 eV apart", "barriers_from_first_into_second_eV": {"electron": 0.395, "hole": -0.839}, "stack": {"principal_strains": [[0.0231, 0.0231], [-0.0216, -0.0216]], "spacing_A": 2.602, "rigid_binding_meV_per_A2": 11.11, "rise_of_second_sheet_by_the_dipole_eV": 0.075, "before_relaxing": {"symbols": ["N", "Si", "N", "Mo", "N", "Si", "N", "N", "Si", "N", "Mo", "N", "Si", "N", "N", "Si", "N", "Mo", "N", "Si", "N", "N", "Si", "N", "Mo", "N", "Si", "N", "N", "Si", "N", "Mo", "N", "Si", "N", "N", "Si", "N", "Mo", "N", "Si", "N", "N", "Si", "N", "Mo", "N", "Si", "N", "H", "Ge", "Ge", "H", "H", "Ge", "Ge", "H", "H", "Ge", "Ge", "H", "H", "Ge", "Ge", "H"], "cell": [[7.825909, 0.0, 0.0], [-3.912954, 6.777437, 0.0], [0.0, 0.0, 27.345985]], "positions": [[3.912955, 2.259146, 7.0], [3.353961, 0.64547, 7.495911], [3.353961, 0.64547, 9.231317], [5.030942, 0.968205, 10.478702], [3.353961, 0.64547, 11.726088], [3.353961, 0.64547, 13.461494], [3.912955, 2.259146, 13.957404], [3.353962, 5.163762, 7.0], [2.794968, 3.550086, 7.495911], [2.794968, 3.550086, 9.231317], [4.471949, 3.872821, 10.478702], [2.794968, 3.550086, 11.726088], [2.794968, 3.550086, 13.461494], [3.353962, 5.163762, 13.957404], [1.117988, 3.227351, 7.0], [0.558993, 1.613676, 7.495911], [0.558993, 1.613676, 9.231317], [2.235974, 1.93641, 10.478702], [0.558993, 1.613676, 11.726088], [0.558993, 1.613676, 13.461494], [1.117988, 3.227351, 13.957404], [6.707923, 1.290941, 7.0], [2.235974, 6.454702, 7.495911], [2.235974, 6.454702, 9.231317], [0.0, 0.0, 10.478702], [2.235974, 6.454702, 11.726088], [2.235974, 6.454702, 13.461494], [6.707923, 1.290941, 13.957404], [0.558994, 6.131967, 7.0], [0.0, 4.518291, 7.495911], [0.0, 4.518291, 9.231317], [1.676981, 4.841026, 10.478702], [0.0, 4.518291, 11.726088], [0.0, 4.518291, 13.461494], [0.558994, 6.131967, 13.957404], [-1.67698, 4.195557, 7.0], [5.589935, 2.581881, 7.495911], [5.589935, 2.581881, 9.231317], [-0.558993, 2.904616, 10.478702], [5.589935, 2.581881, 11.726088], [5.589935, 2.581881, 13.461494], [-1.67698, 4.195557, 13.957404], [1.676981, 0.322736, 7.0], [-2.794967, 5.486497, 7.495911], [-2.794967, 5.486497, 9.231317], [-1.117986, 5.809231, 10.478702], [-2.794967, 5.486497, 11.726088], [-2.794967, 5.486497, 13.461494], [1.676981, 0.322736, 13.957404], [-1.646477, 3.558718, 20.345985], [-1.646477, 3.558718, 18.80898], [0.31, 2.429145, 18.068409], [0.31, 2.429145, 16.531404], [2.266478, 3.558718, 20.345985], [2.266478, 3.558718, 18.80898], [4.222955, 2.429145, 18.068409], [4.222955, 2.429145, 16.531404], [0.31, 0.17, 20.345985], [0.31, 0.17, 18.80898], [-1.646477, 5.817864, 18.068409], [-1.646477, 5.817864, 16.531404], [4.222955, 0.17, 20.345985], [4.222955, 0.17, 18.80898], [2.266478, 5.817864, 18.068409], [2.266478, 5.817864, 16.531404]]}, "relaxed": {"symbols": ["N", "Si", "N", "Mo", "N", "Si", "N", "N", "Si", "N", "Mo", "N", "Si", "N", "N", "Si", "N", "Mo", "N", "Si", "N", "N", "Si", "N", "Mo", "N", "Si", "N", "N", "Si", "N", "Mo", "N", "Si", "N", "N", "Si", "N", "Mo", "N", "Si", "N", "N", "Si", "N", "Mo", "N", "Si", "N", "H", "Ge", "Ge", "H", "H", "Ge", "Ge", "H", "H", "Ge", "Ge", "H", "H", "Ge", "Ge", "H"], "cell": [[7.825909, 0.0, 0.0], [-3.912954, 6.777437, 0.0], [0.0, 0.0, 27.330101]], "positions": [[3.91313, 2.259091, 7.0], [3.354115, 0.645442, 7.471642], [3.354079, 0.645438, 9.210931], [5.03123, 0.967983, 10.44173], [3.353647, 0.644416, 11.671154], [3.353248, 0.644966, 13.410553], [3.911916, 2.25855, 13.873919], [3.354101, 5.163752, 7.000014], [2.79522, 3.550033, 7.471459], [2.795114, 3.550165, 9.21069], [4.472439, 3.872975, 10.441265], [2.795134, 3.550744, 11.669891], [2.795565, 3.550608, 13.40876], [3.35589, 5.162183, 13.881846], [1.118121, 3.22726, 7.000039], [0.559133, 1.613621, 7.471787], [0.559027, 1.613574, 9.211186], [2.235855, 1.936338, 10.441268], [0.558519, 1.613974, 11.673393], [0.558713, 1.614376, 13.413332], [1.12027, 3.229333, 13.880113], [6.708078, 1.290882, 7.000099], [2.236144, 6.454675, 7.471742], [2.236234, 6.454751, 9.211222], [9.8e-05, 1e-05, 10.442544], [2.235961, 6.454777, 11.674189], [2.236024, 6.454579, 13.414597], [6.707381, 1.290891, 13.887898], [0.55917, 6.131913, 7.000048], [0.000163, 4.518242, 7.471706], [0.000168, 4.518271, 9.210986], [1.676987, 4.841438, 10.441575], [-0.00021, 4.518778, 11.673074], [0.000101, 4.518743, 13.412982], [0.557841, 6.132568, 13.886015], [-1.676845, 4.195529, 7.000061], [5.590083, 2.581834, 7.471687], [5.590161, 2.581767, 9.211009], [-0.558669, 2.904709, 10.441734], [5.590971, 2.581709, 11.671878], [5.590453, 2.581257, 13.411235], [-1.67665, 4.19397, 13.88565], [1.677092, 0.322692, 7.000073], [-2.794847, 5.486478, 7.471719], [-2.794926, 5.486615, 9.211049], [-1.117892, 5.809067, 10.441305], [-2.793962, 5.486476, 11.673242], [-2.794076, 5.486275, 13.413097], [1.676575, 0.324018, 13.883964], [-1.645124, 3.559333, 20.330101], [-1.647571, 3.558567, 18.79434], [0.308199, 2.428299, 18.01859], [0.309009, 2.42901, 16.48438], [2.265767, 3.559442, 20.328699], [2.265375, 3.55817, 18.792646], [4.223447, 2.430021, 18.020448], [4.224052, 2.429843, 16.487479], [0.309918, 0.169406, 20.328906], [0.308886, 0.169261, 18.792839], [-1.646907, 5.817338, 18.017714], [-1.645367, 5.817567, 16.483298], [4.222546, 0.169365, 20.329545], [4.221337, 0.170594, 18.793713], [2.264489, 5.818712, 18.018509], [2.265667, 5.817883, 16.484161]]}}, "notes_on_the_results": {"warnings": ["One barrier is too near zero for this method to settle the type of alignment."]}, "run_times": ["r²SCAN+rVV10 relaxation of a free sheet in VASP, on 11×11 k-points (7 atoms): 274 s on 16 vCPUs (AMD EPYC).", "r²SCAN and HSE06 bands of a free sheet in VASP, on 18×18 k-points (7 atoms): 652 s on 16 vCPUs (AMD EPYC).", "r²SCAN bands of a free sheet with spin–orbit coupling in VASP, on 36×36 k-points (7 atoms): 865 s on 16 vCPUs (AMD EPYC).", "r²SCAN+rVV10 relaxation of a free sheet in VASP, on 8×8 k-points (4 atoms): 182 s on 16 vCPUs (Intel Xeon).", "r²SCAN and HSE06 bands of a free sheet in VASP, on 12×12 k-points (4 atoms): 106 s on 16 vCPUs (AMD EPYC).", "r²SCAN bands of a free sheet with spin–orbit coupling in VASP, on 24×24 k-points (4 atoms): 219 s on 16 vCPUs (AMD EPYC).", "r²SCAN+rVV10 search for the stack's spacing in VASP, on 3×3 k-points (65 atoms): 360 s on 16 vCPUs (AMD EPYC).", "r²SCAN+rVV10 relaxation of the stack in VASP, on 3×3 k-points (65 atoms): 3,036 s on 16 vCPUs (AMD EPYC).", "r²SCAN+rVV10 energy and dipole of the stack in VASP, on 3×3 k-points (65 atoms): 1,071 s on 16 vCPUs (AMD EPYC).", "r²SCAN+rVV10 energy and dipole of the stack's lower sheet in VASP, on 3×3 k-points (49 atoms): 426 s on 16 vCPUs (AMD EPYC).", "r²SCAN+rVV10 energy and dipole of the stack's upper sheet in VASP, on 3×3 k-points (16 atoms): 296 s on 16 vCPUs (Intel Xeon)."]}